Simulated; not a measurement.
{"formula": "BiMn2O5", "space_group": "Pbam", "property": "band gap and magnetic moments under pressure", "method": {"name": "r²SCAN+U (U = 1.7 eV on Mn), from cells of slightly less and more volume with the shape and atoms relaxed, at 0 K", "program": "dft", "known_error": "In our tests of r²SCAN on nine mostly stiff crystals without moments, the gap's dE/d ln V was on average 1.0 eV from the measured one and its dE/dP 7 meV per GPa, though a soft crystal's error per GPa can be many times that, and those tests say nothing of a magnet's slopes."}, "notes": ["The slopes leave out spin–orbit coupling, which can change them.", "The remaining notes are on the crystal's structure and ground state.", "In our tests on oxides, the gap in r²SCAN with a U missed measured ones by 0.5 eV on average, and was about as often too wide as too narrow.", "r²SCAN+U can choose the wrong magnetic order, or give one to a crystal that really has none."], "caution": "Some of these results are doubtful; see the notes after them.", "structure": {"cell": {"a": 7.562, "b": 8.555, "c": 5.785}, "sites": [["Bi", "4g", 0.158, 0.3348, 0], ["Mn", "4e", 0, 0, 0.259], ["Mn", "4h", 0.0927, 0.6503, 0.5], ["O", "4f", 0, 0.5, 0.2859], ["O", "4g", 0.1543, 0.0561, 0], ["O", "4h", 0.1448, 0.0727, 0.5], ["O", "8i", 0.1128, 0.8004, 0.2531]], "relaxed_in": "r²SCAN+U (U = 1.7 eV on Mn)", "starting_structure": "a measured one from the Crystallography Open Database"}, "values": {"gap_slope_with_pressure_meV_per_GPa": -2.8, "gap_slope_with_log_volume_eV": 0.38, "least_direct_gap_slope_with_log_volume_eV": 0.43, "log_moment_slope_with_log_volume": 0.28, "hydrostatic_bulk_modulus_GPa": 137}, "measured": ["The measured bulk modulus is 138 GPa, by x-ray diffraction under pressure, on a powder (López-de-la-Torre et al., Journal of Solid State Chemistry, 2009).", "A bulk modulus that is fitted to volumes under pressure depends on how fast the fit lets it rise with pressure, and can be off by several per cent. At room temperature it also tends to lie below its value at 0 K."], "ground_state": {"method": "r²SCAN+U", "program": "dft", "energy_above_hull_meV_per_atom": 0, "band_gap_eV": 1.57, "band_gap_with_spin_orbit_eV": 1.5, "magnetic_order": "antiferromagnetic"}, "notes_on_the_results": {"notes": ["With 2% less and more volume (steps of 0.02 in ln V), and the shape and atoms relaxed, in the same magnetic order, the pressure changes by +2.91 and −2.56 GPa, which is a bulk modulus of 137 GPa. Each 1% of volume changes a by 0.65%, b by 0.13% and c by 0.22%.", "The r²SCAN+U gap changes by −6 meV when squeezed and by +9 meV when stretched, so dE/d ln V is 0.38 eV and dE/dP is −2.8 meV per GPa.", "The least direct gap changes by −9 meV when squeezed and by +8 meV when stretched, so its dE/d ln V is 0.43 eV and its dE/dP is −3.1 meV per GPa.", "The integral of the spin density's size, which is 0.93 μB per atom, changes by −0.56% when squeezed and by +0.57% when stretched, so d ln m/d ln V is 0.28.", "A slope of under 1 eV in the volume is within the method's error, so even its sign is unsure.", "The remaining notes are on the crystal's structure and ground state.", "An atom of Mn has a shortest bond of 1.88 Å, against 1.73 in the starting structure. So it may have ended in a higher spin state than the real crystal's, and then the structure, moments and gap aren't the real one's."]}, "run_times": {"this_property": ["r²SCAN+U relaxation in a fixed cell, 6 runs (64 atoms, 60 k-points, spin-polarised): from 2.9 min (4 steps) to 5.5 min (6 steps) on 16 vCPUs (AMD EPYC), summing to 26 min.", "r²SCAN+U single point with band energies, 3 runs (64 atoms, 60 k-points, bands at 38 k-points, spin-polarised): 2.8 to 3.5 min each on 16 vCPUs (AMD EPYC), summing to 9.6 min.", "Together these used 9.5 vCPU-hours."]}}